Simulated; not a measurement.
{"formula": "RbSi2BO6", "space_group": "P2_12_12_1", "property": "refractive index and optical absorption", "method": {"name": "r²SCAN by independent particles, moved to HSE06's gap, without excitons, local fields, phonons or spin–orbit coupling", "program": "dft", "known_error": "In our tests on 54 crystals with direct gaps over 1.2 eV, it missed the refractive index measured below the gap by 3% on average, while Abbe numbers were about a quarter too high, and absorption near the edge was often only half the measured."}, "notes": ["The onsets share the error of HSE06's gap. In our tests on 19 crystals other than halides to which it gave over 6 eV, HSE06 missed the measured gap, mostly an edge of absorption, by 0.65 eV on average, and was usually too narrow.", "The remaining notes are on the crystal's structure and ground state.", "The gap in r²SCAN is typically 20 to 30% too narrow, by our tests."], "structure": {"cell": {"a": 4.783, "b": 10.162, "c": 10.525}, "sites": [["Rb", "4a", 0.2051, 0.034, 0.3152], ["Si", "4a", 0.2216, 0.3905, 0.4338], ["Si", "4a", 0.2344, 0.3038, 0.9258], ["B", "4a", 0.2187, 0.2296, 0.6572], ["O", "4a", 0.014, 0.3114, 0.3402], ["O", "4a", 0.0254, 0.7979, 0.4746], ["O", "4a", 0.0448, 0.1213, 0.6095], ["O", "4a", 0.1289, 0.2611, 0.7881], ["O", "4a", 0.1392, 0.5478, 0.4283], ["O", "4a", 0.1828, 0.3494, 0.5811]], "relaxed_in": "r²SCAN", "starting_structure": "a guess, made by putting other elements into another crystal's structure, and relaxing or resizing it with learned potentials"}, "values": {"refractive_index_at_long_wavelengths": 1.56, "electronic_permittivity": 2.44, "refractive_index_at_589_nm": 1.57, "birefringence_at_long_wavelengths": 0.001, "birefringence_at_589_nm": 0.001, "abbe_number": 91, "onset_of_direct_absorption_at_1_per_μm_eV": 8.44, "onset_above_band_gap_eV": 1.21, "onset_of_direct_absorption_at_10_per_μm_eV": 9.27, "direct_absorption_at_589_nm_per_μm": 0, "efficiency_of_an_ideal_solar_cell_0.5_μm_thick_by_direct_absorption_percent": 0.0}, "ground_state": {"method": "r²SCAN", "program": "dft", "energy_above_hull_meV_per_atom": 0, "magnetic_order": "none"}, "notes_on_the_results": {"notes": ["Every transition is moved up by 1.16 eV, which makes the least direct gap 7.23 eV, as in HSE06. That is also its band gap.", "The transition across r²SCAN's least direct gap, at Γ, is weak: its Kane energy 2|p|²/m is 0.01 eV, as a mean over polarisations (0.00 along a, 0.04 along b and 0.00 along c). The first transition at that point whose mean Kane energy is 1 eV or more lies 1.23 eV higher.", "Direct absorption that is under 1 per μm, but can still matter in a thick piece, begins at the least direct gap of 7.23 eV.", "The polarisations' onsets lie close together: their spread, from where one reaches 1 per μm to where all do, is 0.06 eV.", "Up to 14 eV, the mean ε₂, smoothed by 0.1 eV, has a peak of 2.6 at 11.7 eV."]}, "run_times": {"this_property": ["HSE06 single point with band energies (40 atoms, 12 k-points, bands at 4 k-points): 41 s on 16 vCPUs (Intel Xeon).", "r²SCAN single point with independent-particle optics (40 atoms, 32 k-points, 232 bands, k·p interpolation between the k-points): 3.4 min on 4 vCPUs (Intel Xeon).", "r²SCAN single point with independent-particle optics (40 atoms, 32 k-points, 1 k-point for the optics, 79 empty bands): 99 s on 4 vCPUs (Intel Xeon).", "Together these used 31 vCPU-minutes."]}}